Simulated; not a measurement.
{"material": "amorphous SiO₂/largely crystalline HfO₂ with an oxide layer of 75% Ti and 25% Ge", "family": "dipole layers between amorphous silica and largely crystalline hafnia", "design": {"dopant": "Ti", "codopant": "Ge", "share": 25}, "added_cations_1e14_per_cm2": {"Ge": 1.81, "Ti": 5.44}, "method": "Learned potentials made this structure. NEP89 quenched the two films, and PET-MAD relaxed them, and then, with every mass set to 25 u, melted the middle of the stack at 5000 K, held it at 3200 K for 4.5 ps, cooled it to 1400 K in 9 ps and then to 100 K, and relaxed it. r²SCAN at 500 eV (PAW, Γ point, dipole correction) then relaxed it for up to 12 steps, towards 0.12 eV/Å. Atoms tagged 0 stayed where the potentials put them, and those tagged 2 moved as one body. The undoped stacks' and crystalline oxides' values were calculated beforehand in the DFT code, with the same PAW files. A threshold shift is the vacuum step of a blank, which is the same stack with a layer of HfO₂, less this stack's.", "check_against_measurements": "This method missed its check: for six elements, differences between mean shifts were 0.32 V off, where 0.25 was allowed and predicting no change gives 0.44. That supports a large change's direction, and not its size. The other quantities are unchecked. No measured shift was compared for Ge. Measured with Ti alone, in other stacks: about +0.25 V for 1 nm of its oxide (Maeng et al., Applied Physics Letters 96, 082905, 2010).", "limits": "There is no silicon channel, gate metal or fixed charge, and the layer was put at the interface by hand. The potentials have no explicit long-range electrostatics. PET-MAD's energies favour large dipoles more than r²SCAN's do, so it probably exaggerates differences between layers. The slab's free faces can set its gap. The melt's height is fixed by an assumed volume for each oxide, which the added thickness mostly repeats.", "note": "This is one small glass. Its step scatters from glass to glass by 0.6 to 1.2 V, depending on the layer, so only the mean of many is a prediction. A state's shares are as the DFT code divides it among the atoms, and another division would give other shares.", "zero_of_the_shifts": "The blank only adds HfO₂ to HfO₂, which should shift nothing, yet its vacuum step lies 0.26 ± 0.05 V from that of the stack with no layer, for an unknown cause. So the zero of these shifts is unsure by about that much, and those from the blank were mostly more negative than the measured ones. This layer's mean shift is negative from the blank and positive from the stack with no layer, so the calculation doesn't show which way it moves a threshold.", "threshold_shift_of_all_cells_V": {"mean": -0.078, "standard_error": 0.054, "cells": 124, "mean_from_the_stack_with_no_layer": 0.187}, "r2SCAN": {"vacuum_step_hafnia_less_silica_eV": -1.528, "slab_gap_eV": 2.726, "highest_filled_state_shares": {"O": 0.94, "Si": 0.0, "Hf": 0.03, "Ti": 0.0, "Ge": 0.02}, "lowest_empty_state_shares": {"O": 0.21, "Si": 0.01, "Hf": 0.02, "Ti": 0.74, "Ge": 0.02}, "threshold_shift_V": -0.396, "largest_force_left_eV_per_angstrom": 0.056, "dopants": {"Ge": {"effective_coordination_number": 4.11, "oxygen_bond_angstrom": 1.784, "share_of_its_oxygens_on_Si": 0.33, "share_of_its_oxygens_on_Hf": 0.56}, "Ti": {"effective_coordination_number": 4.06, "oxygen_bond_angstrom": 1.851, "share_of_its_oxygens_on_Si": 0.32, "share_of_its_oxygens_on_Hf": 0.68}}, "Si_O_Si_bridges": 40, "oxygens_on_one_Si": 16, "O_O_bonds": 0}, "structure_from_the_learned_potentials": {"cell_angstrom": [10.5, 10.5, 29.0], "elements": "O O O O O Si O Si O O O O Si O Si O Si O Si O O O O Si O Si Si Si O Si O O O Si O Si Si O Si Si O O Si O O Si O Si O O O O O O O Si Si O O O O Si O O O O O O Si O O Si O O O O Hf O Hf Hf Hf Hf O O O O O O O Hf O O O O O O Hf O Hf Hf O O O O O O Hf O O O O Hf O Hf O O O Hf O Hf O O O O Hf O O O O O Hf Hf Hf O O Hf Hf O O Hf O Hf Hf Hf Ti Ge Ti O O Ge O O O O Ti Ti Ti O O O O Ti O O O O O O", "tags": "111010001010100110011111111010010001111111010010001100111010000001000010112111222221212221211121221211112122112121212222221122122212111112112112111111111111111111111111", "positions_angstrom": [[5.413, 5.275, 12.841], [2.668, 10.084, 9.558], [2.602, 7.421, 9.618], [7.817, 4.798, 7.984], [4.59, 7.702, 13.84], [1.522, 1.25, 6.233], [5.402, 3.393, 7.727], [4.64, 0.647, 6.364], [4.61, 8.392, 18.936], [2.52, 8.545, 5.413], [3.844, 4.904, 9.709], [1.077, 5.396, 6.713], [5.576, 0.353, 9.398], [9.558, 6.74, 7.945], [8.636, 4.002, 6.827], [9.571, 1.001, 9.35], [3.179, 0.262, 10.943], [3.071, 0.876, 6.119], [10.462, 2.067, 8.586], [3.679, 9.642, 11.966], [1.697, 3.892, 15.683], [7.566, 6.956, 9.499], [2.22, 1.203, 16.471], [7.365, 1.681, 12.916], [6.996, 1.099, 9.521], [0.227, 4.235, 10.638], [7.133, 8.344, 10.227], [1.106, 8.886, 6.13], [6.778, 7.94, 11.763], [4.436, 5.568, 5.732], [0.708, 10.421, 5.67], [0.668, 3.061, 9.637], [4.964, 9.688, 5.73], [10.241, 6.297, 6.525], [1.336, 2.779, 5.627], [6.897, 9.363, 15.647], [2.836, 6.03, 10.406], [3.448, 0.273, 14.454], [2.931, 3.917, 14.609], [8.328, 0.544, 10.242], [1.396, 5.33, 10.677], [9.383, 5.011, 10.111], [2.011, 4.146, 6.26], [8.356, 9.425, 10.26], [1.316, 8.785, 7.757], [4.153, 4.334, 8.211], [0.589, 1.208, 14.047], [5.995, 3.208, 6.202], [0.04, 7.7, 5.747], [4.352, 5.691, 7.352], [0.05, 3.404, 12.065], [6.019, 0.817, 13.0], [7.597, 3.036, 6.096], [9.241, 5.176, 5.858], [4.531, 1.036, 10.445], [6.678, 4.65, 13.618], [4.197, 6.275, 13.234], [9.753, 3.099, 7.568], [9.528, 7.581, 12.311], [5.626, 4.54, 5.337], [3.855, 8.33, 7.652], [4.02, 8.399, 6.022], [4.667, 7.1, 5.286], [5.421, 1.825, 5.598], [1.115, 1.322, 7.778], [5.869, 9.235, 9.635], [2.792, 3.655, 7.613], [5.012, 0.698, 7.948], [2.661, 8.774, 8.674], [3.067, 4.83, 5.218], [3.35, 5.452, 14.376], [8.626, 5.834, 8.913], [5.438, 10.027, 15.698], [1.93, 8.012, 18.716], [2.25, 2.028, 23.781], [7.806, 5.828, 13.592], [1.616, 10.147, 18.054], [5.398, 3.145, 19.822], [7.5, 8.425, 23.354], [2.248, 5.839, 22.259], [0.499, 8.426, 23.357], [0.5, 3.175, 23.356], [7.5, 6.952, 21.966], [9.36, 0.532, 20.212], [0.499, 9.677, 21.772], [7.675, 8.409, 18.766], [0.5, 1.704, 21.966], [5.75, 7.28, 23.78], [0.5, 4.427, 21.774], [10.488, 5.015, 16.098], [9.247, 9.719, 23.728], [6.629, 4.979, 17.831], [0.464, 4.363, 18.106], [6.983, 9.035, 14.056], [9.248, 2.028, 23.78], [9.582, 6.872, 20.034], [4.0, 8.425, 23.357], [7.498, 1.703, 21.966], [3.552, 3.936, 19.81], [5.748, 5.839, 22.258], [0.356, 5.832, 14.349], [9.804, 2.955, 15.998], [2.522, 3.21, 13.228], [5.829, 2.298, 16.974], [2.249, 7.279, 23.782], [8.118, 10.27, 16.243], [5.748, 0.59, 22.256], [9.249, 7.278, 23.782], [3.603, 3.789, 17.789], [2.423, 10.453, 19.985], [3.997, 4.425, 21.775], [4.32, 1.104, 16.279], [7.499, 9.676, 21.77], [9.142, 8.51, 16.876], [3.997, 9.675, 21.773], [2.282, 5.59, 20.028], [2.247, 9.72, 23.73], [2.248, 0.59, 22.257], [0.499, 6.953, 21.967], [9.249, 0.59, 22.255], [5.749, 2.029, 23.781], [5.748, 4.471, 23.732], [1.432, 8.833, 13.813], [7.055, 7.971, 16.48], [7.499, 3.175, 23.357], [3.999, 1.703, 21.967], [9.303, 8.033, 14.818], [3.999, 6.952, 21.97], [7.497, 4.426, 21.773], [2.246, 4.47, 23.733], [6.038, 7.102, 18.328], [9.249, 5.839, 22.258], [6.992, 4.157, 19.657], [1.985, 2.773, 19.673], [8.817, 3.352, 19.585], [1.767, 2.901, 17.503], [0.708, 6.337, 18.908], [9.248, 4.468, 23.73], [1.692, 6.256, 16.923], [10.37, 2.277, 19.88], [5.75, 9.721, 23.73], [8.979, 8.87, 20.068], [4.91, 9.666, 13.485], [3.999, 3.174, 23.358], [7.917, 7.58, 13.164], [4.207, 10.005, 19.686], [5.428, 3.981, 16.672], [6.35, 4.421, 15.182], [8.361, 1.207, 11.712], [1.202, 2.218, 12.689], [2.47, 9.042, 16.396], [1.949, 1.158, 11.519], [8.31, 1.433, 14.23], [7.12, 3.288, 12.864], [2.975, 7.458, 17.266], [0.146, 7.505, 13.724], [9.577, 1.268, 15.428], [4.545, 6.503, 17.114], [5.615, 0.33, 20.204], [3.812, 0.244, 18.024], [9.69, 6.568, 17.191], [1.732, 10.174, 14.934], [3.348, 6.428, 11.878], [0.451, 1.4, 18.209], [4.087, 3.044, 15.343], [0.134, 10.137, 16.101], [5.965, 5.945, 20.073], [10.208, 9.168, 18.497]]}, "structure_after_r2SCAN": {"cell_angstrom": [10.5, 10.5, 29.0], "elements": "O O O O O Si O Si O O O O Si O Si O Si O Si O O O O Si O Si Si Si O Si O O O Si O Si Si O Si Si O O Si O O Si O Si O O O O O O O Si Si O O O O Si O O O O O O Si O O Si O O O O Hf O Hf Hf Hf Hf O O O O O O O Hf O O O O O O Hf O Hf Hf O O O O O O Hf O O O O Hf O Hf O O O Hf O Hf O O O O Hf O O O O O Hf Hf Hf O O Hf Hf O O Hf O Hf Hf Hf Ti Ge Ti O O Ge O O O O Ti Ti Ti O O O O Ti O O O O O O", "tags": "111010001010100110011111111010010001111111010010001100111010000001000010112111222221212221211121221211112122112121212222221122122212111112112112111111111111111111111111", "positions_angstrom": [[5.569, 5.266, 12.831], [2.698, 10.053, 9.612], [2.642, 7.422, 9.634], [7.817, 4.798, 7.984], [4.758, 7.694, 13.825], [1.522, 1.25, 6.233], [5.402, 3.393, 7.727], [4.64, 0.647, 6.364], [5.322, 8.528, 19.35], [2.52, 8.545, 5.413], [3.875, 4.9, 9.713], [1.077, 5.396, 6.713], [5.608, 0.358, 9.387], [9.558, 6.74, 7.945], [8.636, 4.002, 6.827], [9.58, 0.954, 9.276], [3.258, 0.26, 10.97], [3.071, 0.876, 6.119], [10.462, 2.067, 8.586], [3.828, 9.688, 12.012], [1.959, 3.88, 15.767], [7.567, 6.95, 9.506], [2.638, 1.26, 16.614], [7.571, 1.689, 12.917], [7.028, 1.095, 9.543], [0.27, 4.252, 10.649], [7.154, 8.352, 10.211], [1.106, 8.886, 6.13], [6.843, 7.971, 11.767], [4.436, 5.568, 5.732], [0.708, 10.421, 5.67], [0.648, 3.041, 9.665], [4.964, 9.688, 5.73], [10.241, 6.297, 6.525], [1.336, 2.779, 5.627], [7.206, 9.348, 15.675], [2.889, 6.035, 10.422], [3.709, 0.306, 14.494], [3.18, 3.915, 14.671], [8.376, 0.533, 10.224], [1.446, 5.338, 10.67], [9.42, 5.028, 10.111], [2.011, 4.146, 6.26], [8.387, 9.415, 10.248], [1.316, 8.785, 7.757], [4.153, 4.334, 8.211], [0.825, 1.318, 14.114], [5.995, 3.208, 6.202], [0.04, 7.7, 5.747], [4.352, 5.691, 7.352], [0.2, 3.46, 12.111], [6.251, 0.778, 13.01], [7.597, 3.036, 6.096], [9.241, 5.176, 5.858], [4.578, 1.05, 10.434], [6.863, 4.66, 13.579], [4.351, 6.263, 13.224], [9.753, 3.099, 7.568], [9.726, 7.664, 12.376], [5.626, 4.54, 5.337], [3.855, 8.33, 7.652], [4.02, 8.399, 6.022], [4.667, 7.1, 5.286], [5.421, 1.825, 5.598], [1.115, 1.322, 7.778], [5.894, 9.236, 9.618], [2.792, 3.655, 7.613], [5.012, 0.698, 7.948], [2.661, 8.774, 8.674], [3.067, 4.83, 5.218], [3.565, 5.464, 14.428], [8.626, 5.834, 8.913], [5.727, 9.977, 15.687], [2.509, 8.032, 18.682], [2.754, 2.132, 23.893], [7.992, 5.836, 13.481], [2.107, 10.242, 18.166], [5.894, 3.246, 19.938], [8.004, 8.53, 23.466], [2.752, 5.944, 22.371], [1.004, 8.531, 23.469], [1.004, 3.28, 23.468], [8.004, 7.057, 22.078], [9.894, 0.638, 20.314], [1.003, 9.782, 21.884], [8.222, 8.504, 18.823], [1.004, 1.809, 22.079], [6.255, 7.385, 23.892], [1.004, 4.532, 21.886], [10.763, 5.022, 16.225], [9.752, 9.824, 23.84], [6.991, 4.965, 17.877], [0.912, 4.404, 18.227], [7.242, 8.978, 14.09], [9.753, 2.132, 23.892], [10.122, 6.998, 20.131], [4.504, 8.53, 23.47], [8.003, 1.807, 22.078], [4.083, 4.095, 19.905], [6.253, 5.944, 22.37], [0.549, 5.854, 14.468], [9.976, 3.02, 16.086], [2.734, 3.242, 13.279], [6.214, 2.261, 16.937], [2.753, 7.383, 23.895], [8.405, 10.3, 16.24], [6.253, 0.694, 22.368], [9.754, 7.383, 23.894], [4.098, 3.946, 17.866], [2.934, 10.548, 20.069], [4.502, 4.53, 21.887], [4.677, 1.083, 16.287], [8.003, 9.781, 21.882], [9.5, 8.592, 16.987], [4.502, 9.78, 21.885], [2.744, 5.7, 20.134], [2.751, 9.825, 23.843], [2.753, 0.695, 22.369], [1.004, 7.058, 22.079], [9.754, 0.695, 22.367], [6.254, 2.134, 23.893], [6.253, 4.576, 23.845], [1.609, 8.881, 13.926], [7.396, 8.022, 16.597], [8.004, 3.279, 23.469], [4.504, 1.808, 22.08], [9.581, 8.066, 14.952], [4.503, 7.056, 22.082], [8.001, 4.531, 21.885], [2.751, 4.575, 23.845], [6.452, 7.255, 18.471], [9.754, 5.944, 22.37], [7.48, 4.241, 19.732], [2.542, 2.908, 19.788], [9.316, 3.452, 19.722], [2.283, 3.008, 17.616], [1.198, 6.409, 18.976], [9.753, 4.573, 23.842], [2.026, 6.238, 16.93], [10.9, 2.412, 20.005], [6.254, 9.825, 23.842], [9.515, 9.0, 20.143], [5.117, 9.66, 13.491], [4.504, 3.279, 23.47], [8.077, 7.592, 13.087], [4.733, 10.137, 19.815], [5.844, 3.961, 16.727], [6.621, 4.458, 15.164], [8.518, 1.21, 11.679], [1.382, 2.298, 12.72], [2.715, 9.155, 16.398], [2.059, 1.19, 11.555], [8.53, 1.494, 14.22], [7.267, 3.284, 12.832], [3.264, 7.5, 17.098], [0.339, 7.532, 13.821], [9.787, 1.346, 15.461], [4.912, 6.782, 17.27], [6.091, 0.55, 20.314], [4.308, 0.164, 18.061], [10.071, 6.636, 17.312], [1.952, 10.271, 14.976], [3.449, 6.397, 11.895], [0.986, 1.516, 18.365], [4.349, 3.061, 15.412], [0.398, 10.324, 16.153], [6.465, 6.005, 20.166], [10.728, 9.221, 18.553]]}, "run_times": ["melt and quench of 2 cells with the learned potential PET-MAD, 64 runs (168 atoms): 2,078 to 5,121 s each on 4 vCPUs (AMD EPYC, Intel Xeon).", "r²SCAN relaxation, 128 runs (168 atoms): 101 to 669 s each on 16 vCPUs (AMD EPYC, Intel Xeon).", "HSE06 single point, 4 runs (168 atoms): 376 to 597 s each on 16 vCPUs (AMD EPYC)."]}